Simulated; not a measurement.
{"formula": "Cu2HgSiTe3Se", "space_group": "Cm", "property": "point defect", "of": {"defect": "Mg on Cu's site"}, "method": {"name": "r²SCAN+rVV10 supercell at one k-point, searched from several starting structures in PBEsol, corrected for its size, and set against HSE06's band edges", "program": "VASP 6.6.1, with our DFT code for the band edges and the permittivity, and pydefect 0.10.1 for the correction", "known_error": "Twenty donors' levels were 0.15 eV from measured ones on average, but the seven deeper than 0.1 eV were 0.4 off and the worst 1.4; formation energies were 0.5 eV off for Schottky and Frenkel pairs, nearly all in halides, and a like calculation of neutral oxygen vacancies was 0.8 eV off."}, "notes": ["Charges from +1 to −1 were calculated, in a supercell of 48 atoms whose images lie 11.1 Å apart. There, at one mean-value k-point, away from Γ, VASP relaxed eleven defect structures with PBEsol, and then, with r²SCAN+rVV10, the best at each charge that the defect held. A relaxation stops, often at its first step in the second functional, once it is predicted to gain under 4 meV more in the first or 8 meV in the second, and that gain is counted. One that runs out of steps may have up to 50 meV left. The size correction (after Kumagai and Oba) uses a static permittivity of 12.6 to 16.6 by axis, from our DFT code's perturbation theory with r²SCAN. That functional gives this crystal a direct gap of only 0.27 eV, so the permittivity is a rough one, from a coarse k-mesh that avoids the points of high symmetry.", "The remaining notes are on the crystal's structure and ground state.", "r²SCAN+rVV10 puts Cu's and Ag's filled d levels too high, so such a compound's gap is typically 0.6 to 1.1 eV too narrow, and can close.", "With spin–orbit coupling a gap in r²SCAN+rVV10 is usually too narrow, so it needn't be nearer the real one than the gap without."], "caution": "Some of these results are doubtful; see the notes after them.", "values": {"host_band_gap_eV": 0.7, "stable_charges": [1, 0], "transition_levels": [{"charges": "+1/0", "above_valence_band_eV": 0.7, "below_conduction_band_eV": 0.01, "kind": "shallow donor"}], "formation_energy_with_fermi_level_at_valence_band_top_eV": {"+1": 0.64, "0": 1.33}, "formation_energy_with_fermi_level_in_mid_gap_eV": 0.99, "growth_for_these_energies": {"favours_the_defect": "most", "chemical_potentials_from_elements_at_0_K_eV": {"Mg": -2.43, "Cu": -0.04}, "in_equilibrium_with": ["the phases into which the crystal would decompose, in its place", "solid Cu₄Si from our own calculations", "solid Cu₇Te₄ from OQMD", "solid SiSe₂ (structure by analogy)", "solid Cu₃SiTe₄ from Alexandria", "solid Mg₂SiSe₄ from the Materials Project"]}}, "structure": {"cell": {"a": 8.51, "b": 8.543, "c": 7.121, "beta": 126.05}, "sites": [["Cu", "4b", 0, 0.2365, 0], ["Hg", "2a", 0.5011, 0, 0.4891], ["Si", "2a", 0.0069, 0, 0.4757], ["Te", "2a", 0.6368, 0, 0.2091], ["Te", "4b", 0.1328, 0.2275, 0.7585], ["Se", "2a", 0.0989, 0, 0.2275]], "relaxed_in": "r²SCAN+rVV10", "starting_structure": "a calculated one from the Open Quantum Materials Database"}, "ground_state": {"method": "r²SCAN+rVV10", "program": "our DFT code", "energy_above_hull_meV_per_atom": 23, "magnetic_order": "none"}, "notes_on_the_results": {"notes": ["Aligned by the mean electrostatic potential, HSE06's valence-band top lies 0.43 eV below r²SCAN+rVV10's, and its conduction-band bottom 0.14 eV above r²SCAN+rVV10's, whose gap is 0.14 eV with the supercell's settings. Spin–orbit coupling is left out, and may narrow that gap by up to a few tenths of an eV. Unless it is said below, a deep level stays put while those edges move, so its depth changes by that edge's shift.", "The level (+1/0) is shallow: no deeper state of its electron was found by a search that began in PBEsol, and a hydrogen-like model with a calculated band mass of 0.16 free-electron masses binds it by under 0.01 eV.", "At a charge of +1, it has 1 Se at 2.54 Å and 3 Te at 2.73 to 2.76 Å, where Cu had 1 Se at 2.41 Å and 3 Te at 2.56 Å.", "These energies put the crystal 23 meV per atom above its competing phases of other formulas, which is within the functional's error, so it is taken as level with them, which narrows the chemical potentials' range or fixes them.", "At a charge of −1 the extra electrons spread widely from each of the search's usual starting structures that settled in PBEsol, whose conduction band lies too low. So four distorted starting structures were relaxed again at a k-point where that band lies 0.39 eV higher. The lowest structure that kept those electrons localised was relaxed in r²SCAN+rVV10 at the usual k-point, and kept them there too.", "With the Fermi level at the valence-band top, the formation energy is 2.90 eV at a charge of −1. By these runs that charge is never stable, and in a larger cell the defect may not keep it.", "With so narrow a gap in r²SCAN the bands are far from parabolic, so the band mass is rough, and so is a shallow level's depth. Only the nearest neighbours are listed, so longer bonds may be left out."]}, "run_times": {"this_property": ["Our DFT code, r²SCAN single point, 2 runs (8 atoms): 12 s (48 k-points) and 28 s (200 k-points) on 4 vCPUs (AMD EPYC).", "Our DFT code, r²SCAN single point with band energies (8 atoms, 5×5×5 k-mesh, bands at 172 k-points): 15 s on 16 vCPUs (AMD EPYC).", "Our DFT code, r²SCAN single point with band energies, 3 runs (8 atoms): from 11 s (100 k-points, bands at 4 k-points) to 20 s (5×5×5 k-mesh, bands at 5 k-points) on 4 vCPUs, summing to 51 s.", "Our DFT code, HSE06 single point with band energies, 2 runs (8 atoms, 75 k-points): 2.1 min (bands at 2 k-points) and 2.1 min (bands at 5 k-points) on 16 vCPUs (AMD EPYC).", "Our DFT code, HSE06 single point (8 atoms, 75 k-points): 81 s on 16 vCPUs (AMD EPYC).", "Our DFT code, r²SCAN DFPT permittivity and Born charges with their ground state (8 atoms, 45 k-points): 13 min on 4 vCPUs (Intel Xeon 6975P-C).", "Our DFT code, r²SCAN DFPT Γ-point phonons with their ground state (8 atoms, 45 k-points): 39 min on 4 vCPUs (AMD EPYC 9R45).", "pydefect, finite-size charge corrections, 11 runs: 2 to 4 s each on 4 vCPUs (AMD EPYC), summing to 30 s.", "Its runs, timed or not, include those on the perfect crystal, and any on an element, but not those behind its hull of competing phases."]}}